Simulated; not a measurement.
{"formula": "NiGaSn", "space_group": "F-43m", "property": "orbital make-up of the electronic states", "method": {"name": "r²SCAN, with Löwdin's projections of the states", "program": "our DFT code", "known_error": "In our tests on 61 crystals, our DFT code and VASP agreed within 0.05 eV on a centre and 1 point on a share nine times in ten, but another choice of orbitals often changes a share by 10 to 60% of itself, and typically moves a centre by 0.1 eV, or by 0.3 for an early metal's d and 0.7 for a metal's p."}, "notes": ["Our DFT code projects the states on free atoms' orbitals, made orthogonal by Löwdin's method, and our own script averages over energy, so counts and shares are approximate.", "A shell's centre is the mean energy of the middle 80% of its filled states, over all its element's atoms, and its marks are the means around their 10% and 90% points. Its count includes its share of the bonds, so a formally empty shell has one too.", "Energies are from the Fermi level, and states are counted down to −12 eV, or −17 for Ga 4s, Ga 4p, Sn 5s and Sn 5p. A shell may have gaps between its marks, so its centre is a mean and needn't be a level. Weight in a distant band can pull a mark far out, and the centre too.", "Densities of states are of both spins, and are converged to about 5%, except beside narrow peaks and in dips. Those at the Fermi level are averaged over about 0.1 eV, so beside a steep edge they take in its tail.", "The rest of the states lies in shells that aren't named, such as most elements' outer s, or in no orbital, as between the atoms. Most metals' empty p shells aren't projected on, so their neighbours' counts and shares take in part of that weight.", "These states are calculated without spin–orbit coupling, which would split Sn 5p.", "The remaining notes are on the crystal's structure and ground state.", "r²SCAN puts grey tin, the reference for Sn, about 0.1 eV per atom too far below white tin, the metal (against the real difference in Mehl et al., arXiv:2010.07168). So a metal's formation energy can be about 0.1 eV too high for each Sn atom, as our fit to measured intermetallics also finds, with a wide scatter. That changes its energy above the hull only where elemental Sn is a competing phase."], "structure": {"cell": {"a": 5.909}, "sites": [["Ni", "4a", 0, 0, 0], ["Ga", "4c", 0.25, 0.25, 0.25], ["Sn", "4d", 0.75, 0.75, 0.75]], "relaxed_in": "r²SCAN", "starting_structure": "a calculated one from the Open Quantum Materials Database"}, "values": {"filled_shells": {"Ni 3d": {"electrons_per_atom": 8.9, "centre_eV": -2.25, "lower_mark_eV": -3.6, "upper_mark_eV": -1.2}, "Ga 4s": {"electrons_per_atom": 1.2, "centre_eV": -6.68, "lower_mark_eV": -10.2, "upper_mark_eV": -2.5}, "Ga 4p": {"electrons_per_atom": 2.2, "centre_eV": -4.0, "lower_mark_eV": -9.2, "upper_mark_eV": -0.8}, "Sn 5s": {"electrons_per_atom": 1.3, "centre_eV": -7.87, "lower_mark_eV": -10.6, "upper_mark_eV": -3.4}, "Sn 5p": {"electrons_per_atom": 2.6, "centre_eV": -3.79, "lower_mark_eV": -8.0, "upper_mark_eV": -0.8}}, "states_at_the_fermi_level_per_eV_per_atom": 0.31, "mean_states_per_eV_per_atom_in_ranges_from_the_fermi_level": {"−1.5 to 0 eV": 0.54, "−0.3 to 0 eV": 0.35, "0 to 0.3 eV": 0.3, "0 to 1.5 eV": 0.3}, "shares_at_the_fermi_level_percent": {"Sn 5p": 30, "Ni 3d": 27, "Ga 4p": 26, "Ga 4s": 5, "Sn 5s": 5, "the rest": 7}, "states_at_the_fermi_level_per_eV_per_atom_of_its_element": {"Ni 3d": 0.26, "Ga 4s": 0.05, "Ga 4p": 0.24, "Sn 5s": 0.043, "Sn 5p": 0.29}}, "ground_state": {"method": "r²SCAN", "program": "our DFT code", "energy_above_hull_meV_per_atom": 44, "magnetic_order": "none"}, "notes_on_the_results": {"notes": ["Within 1.5 eV of the Fermi level the density of states, per eV and atom and averaged over about 0.1 eV, is highest (0.84) at −1.35 eV. Within 1.5 eV of the Fermi level it is lowest (0.28) at +0.85 eV."]}, "run_times": {"this_property": ["Our DFT code, r²SCAN single point with density of states (3 atoms, 10×10×10 k-mesh, 19×19×19 k-mesh for the density of states): 15 s on 4 vCPUs (AMD EPYC)."]}}